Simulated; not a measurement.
{"formula": "Ca6PN", "space_group": "C2/m", "property": "one free layer's structure and bands, and the energy to peel it off the crystal", "method": {"name": "r²SCAN+rVV10", "program": "dft", "known_error": "Layers with moments or a Hubbard U are all but untested against measurement, and in our tests of r²SCAN+rVV10 on others its exfoliation energies lay within the wide scatter of measurements for three crystals and 35% under the one measurement for a fourth, and of gapless layers only graphene has been compared, whose work function it put 0.3 eV too low."}, "notes": ["The layer's values leave out spin–orbit coupling.", "The free layer keeps the order of spins that it has within the crystal, and no other was tried.", "r²SCAN can give a metal moments that the real one lacks, so the layer's may be false, and so may the bands that it has with them.", "The layer was relaxed with about 14 Å of vacuum between its images, keeping its symmetry, and wasn't tested for distortions or unstable vibrations. Its cell is converged to about 0.3% by its stress, with any steps made between relaxations in fixed cells.", "The space group and the ground state are the bulk crystal's, as are the sizes of the errors in the later notes, though their warnings about the method hold for the layer too."], "caution": "Some of these results are doubtful; see the notes after them.", "structure": {"free_layer": {"layer_group_in_its_standard_setting": "p112/m", "cell": {"a": 6.517, "b": 6.563, "gamma": 105.14}, "columns": ["element", "x", "y", "height_Å"], "atoms": [["Ca", 0.2759, 0.2817, -1.719], ["Ca", 0.7241, 0.7183, -1.719], ["Ca", 0.2688, 0.7349, 0.0], ["Ca", 0.7312, 0.2651, 0.0], ["Ca", 0.2759, 0.2817, 1.719], ["Ca", 0.7241, 0.7183, 1.719], ["P", 0.0, 0.0, 0.0], ["N", 0.5, 0.5, 0.0]], "relaxed_in": "r²SCAN+rVV10"}, "bulk_crystal": {"cell": {"a": 6.662, "b": 11.791, "c": 6.555, "beta": 106.77}, "sites": [["Ca", "4i", 0.2594, 0, 0.7224], ["Ca", "8j", 0.2132, 0.3526, 0.7323], ["P", "2a", 0, 0, 0], ["N", "2d", 0, 0.5, 0.5]], "relaxed_in": "r²SCAN+rVV10", "starting_structure": "a calculated one from the Alexandria database"}}, "values": {"exfoliation_energy_meV_per_Å2": 68.2, "exfoliation_energy_meV_per_atom": 357, "layer_band_gap_eV": 0.0, "layer_states_at_fermi_level_per_eV_per_atom": 0.48, "layer_work_function_eV": 3.08, "layer_magnetic_order": "ferromagnetic", "layer_net_moment_μB_per_formula_unit": 1.4, "layer_thickness_between_outermost_nuclei_Å": 3.44, "layer_strain_when_freed_percent": {"least": -2.2, "greatest": 0.9}, "layer_spacing_in_the_crystal_Å": 5.9, "shortest_contact_between_layers_Å": 4.03}, "ground_state": {"method": "r²SCAN+rVV10", "program": "dft", "energy_above_hull_meV_per_atom": 122, "magnetic_order": "ferromagnetic", "kind_of_order_is_decided_in_this_method": false}, "notes_on_the_results": {"notes": ["The shortest contact between the crystal's layers is Ca–Ca, which may be partly a chemical bond, unlike those in the van der Waals crystals of our tests.", "The remaining notes are on the crystal's structure and ground state.", "The magnetic order is undecided, since a rougher run with opposed spins, which are slight within the atomic spheres, ended near or below parallel spins and wasn't followed up. DFT often gives a metal weak moments that the real one lacks, so this one's may not be real."]}, "run_times": {"this_property": ["r²SCAN+rVV10 single point, 7 runs (8 atoms, spin-polarised): from 22 s (81 k-points, cell with vacuum) to 2.9 min (891 k-points) on 16 vCPUs, summing to 9.4 min.", "r²SCAN+rVV10 relaxation in a fixed cell, 6 runs (8 atoms, 81 k-points, spin-polarised, cell with vacuum): from 23 s to 43 s (both of those: 3 steps) on 16 vCPUs, summing to 3.0 min.", "r²SCAN+rVV10 single point with band energies (8 atoms, 81 k-points, bands at 128 k-points, spin-polarised, cell with vacuum): 45 s on 16 vCPUs (AMD EPYC).", "Together these used 3.5 vCPU-hours."]}}